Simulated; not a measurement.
{"formula": "Ca12MgCu5", "space_group": "Immm", "property": "Bader charges", "method": {"name": "r²SCAN, with Bader's analysis of the density", "program": "our DFT code", "known_error": "In our tests on over 100 crystals, our DFT code's and VASP's mean charges of an element differed by 0.01 e in the median, and by about 0.3 e at most, in perchlorates, where our DFT code's match a calculation with all the electrons."}, "notes": ["Sites are numbered by element in the order of the structure's list, and are given only where an element's atoms differ by 0.05 e or more.", "A Bader charge is not an oxidation state: in a salt it's usually smaller, and in an alloy it also counts how the atoms share the space.", "Our own script averages the atoms' charges, and gives any maximum of the density on a bond between two like atoms of a non-metal or metalloid to those atoms.", "Electrons between the atoms, as in an electride, count as an atom's unless the density has a maximum there."], "structure": {"cell": {"a": 9.906, "b": 10.098, "c": 10.89}, "sites": [["Ca", "8l", 0, 0.191, 0.2813], ["Ca", "8m", 0.3069, 0, 0.1774], ["Ca", "8n", 0.2115, 0.3182, 0], ["Mg", "2a", 0, 0, 0], ["Cu", "2c", 0.5, 0.5, 0], ["Cu", "4h", 0, 0.3772, 0.5], ["Cu", "4j", 0.5, 0, 0.3886]], "relaxed_in": "r²SCAN", "starting_structure": "a calculated one from the Alexandria database"}, "values": {"mean_charges_e": {"Ca": 1.07, "Mg": -2.45, "Cu": -1.97}, "charges_of_unlike_sites_e": {"Ca1": 0.87, "Ca2": 1.14, "Ca3": 1.19, "Cu1": -2.2, "Cu2": -1.91, "Cu3": -1.9}, "mean_basin_volumes_Å3": {"Ca": 21.2, "Mg": 69.2, "Cu": 42.3}, "electrons_outside_the_atoms_per_formula_unit": 0.52}, "ground_state": {"method": "r²SCAN", "program": "our DFT code", "energy_above_hull_meV_per_atom": 38, "magnetic_order": "none"}, "notes_on_the_results": {"notes": ["The density has maxima away from the nuclei, whose 0.52 electrons per formula unit belong to no atom."]}, "run_times": {"this_property": ["Our DFT code, r²SCAN single point with Bader charges (18 atoms, 192 k-points): 18 s on 16 vCPUs (AMD EPYC)."]}}